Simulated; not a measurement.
{"material": "amorphous AlYO₃ on monolayer MoS₂", "family": "amorphous insulators on monolayer channels", "design": {"channel": "MoS2", "host": "Y", "guest": "Al", "share": 0.5, "nitrogen": 0}, "what": "one periodic stack of amorphous AlYO₃ and monolayer MoS₂, with two interfaces", "formula": "Al24Mo12Y24H8O76S24", "method": "A stack is periodic, with one perfect trigonal prismatic sheet of 12 formula units between the two faces of a film of the insulator. The film was melted and quenched alone by the learned potential PET-MAD, with every mass set to 25 u, and four hydrogens on each face, which extra anions balance (two H₂O in an oxide). Restraints kept it within 21 Å, the anions apart, and each hydrogen on an anion near its face. That potential, with D3's dispersion, laid the sheet on the film and set the stack's height. Then r²SCAN+rVV10 relaxed its atoms for up to about eight steps at Γ, and r²SCAN at one other k-point lined up the sheet and the film's middle by the potentials at their atoms. The insulator's edges are medians over 6 cells of the glass alone, which PET-MAD quenched and r²SCAN relaxed. They are from PBE0 with 1/ε∞ of exact exchange, in one snapshot of PET-MAD's zero-point and 300 K vibrations. The sheet is cut from the 2H crystal, as r²SCAN+rVV10 relaxes that. Its edges are the free sheet's in HSE06, each moved as spin–orbit coupling moves r²SCAN's. The code is our DFT code, but for the crystal, the spin–orbit shifts and the glass's ε∞, which are VASP's.", "check_against_measurements": {"summary": "This method failed its check, against 20 barriers for holes by photoemission on MoS₂ and WS₂ of one or more layers. A change of insulator was 1.31 eV off (root mean square), where 0.5 was allowed and predicting no change gives 1.28. The values were 1.0 eV off, and the worst, one each of TiO₂ and ZnO, 2.5 eV. Three changes of channel on silica were 0.95 eV off, against 0.57. Six conduction edges by internal photoemission were from 0.4 eV too low to 1.4 eV too high. These figures are from before hydrogen was tethered to the anions in the melt. The channel's gap, which the barrier for electrons subtracts, is unchecked, as are the density, the permittivity and the bonds.", "properties": {}}, "caveats": ["The barriers rest on the dipoles of the film's faces, which the potential and the assumed amount of hydrogen set, and the standard errors leave that out. The potential feels no long-range field, and nothing keeps a film unpolarised. So a stack's barriers are for the film's middle, between faces whose own can differ by 2 eV. An insulator that is grown on a sheet may meet it quite differently, and its screening of the sheet's gap isn't included.", "A stack has a gap if r²SCAN gives it over 0.3 eV at its one k-point. The others are averaged in, and the mean is unsound if they are the majority.", "By our own rule, a cell is partly crystallised if its cations' strongest Bragg peak is over half a perfect crystal's. Glassy ones have 0.15 to 0.4 of it, and some lie between.", "The hybrid's gaps of these glasses can miss those of real films by about 2 eV either way. Silica's is 9.9 eV against a measured 8.9 (Afanas'ev and Stesmans, 2000).", "The quick quench leaves defects in some films, such as molecules of water, or silicon with under four anions."], "against_photoemission": "This very pair wasn't compared. In the check's Al₂O₃ on monolayer MoS₂, the insulator's conduction edge over the channel's valence edge is 0.31 eV above one group's measured value, and the barrier for holes is 0.61 eV below one group's measured value. In the check's Al₂O₃ on multilayer MoS₂, the barrier for holes is within 0.1 eV of the median of 2 series of measurements (whose values span 0.0 eV). In the check's Al₀.₅₇Hf₀.₄₃O₁.₇₂ on multilayer MoS₂, the barrier for holes is 0.18 eV below one group's measured value. In the check's Al₀.₇₁Hf₀.₂₉O₁.₆₅ on multilayer MoS₂, the barrier for holes is 0.25 eV below one group's measured value. This design may miss by another amount.", "this_stack": {"electron_barrier_ev": 2.817, "hole_barrier_ev": 1.512, "r2scan_gap_at_one_k_point_ev": 1.614}, "mean_of_all_stacks": {"electron_barrier_ev": 3.082, "hole_barrier_ev": 1.247, "percent_with_a_gap": 100.0}, "partly_crystallised": false, "strongest_bragg_peak_of_the_cations": 0.243, "closest_pair_across_without_hydrogen": {"atoms": "S–O", "angstrom": 2.97}, "hydrogens_on_no_anion": 0, "oxygens_with_two_or_more_hydrogens": 1, "quench_ps": 14.1, "structure_from_learned_potential": {"lattice_angstrom": [[11.0, 0.0, 0.0], [-5.5, 9.526, 0.0], [0.0, 0.0, 23.682]], "sites_fractional": [["Mo", 0.1588, 0.6711, 0.0596], ["S", 0.8256, 0.3359, 0.9932], ["S", 0.8248, 0.3368, 0.1249], ["Mo", 0.3244, 0.0026, 0.0585], ["S", 0.993, 0.6702, 0.9929], ["S", 0.9921, 0.6708, 0.1244], ["Mo", 0.1579, 0.1687, 0.0581], ["S", 0.8243, 0.8366, 0.993], ["S", 0.8281, 0.8392, 0.124], ["Mo", 0.3235, 0.5019, 0.0603], ["S", 0.9905, 0.1697, 0.9929], ["S", 0.9919, 0.1692, 0.1241], ["Mo", 0.4911, 0.8383, 0.0597], ["S", 0.1589, 0.5044, 0.995], ["S", 0.1574, 0.5033, 0.1256], ["Mo", 0.491, 0.3354, 0.0585], ["S", 0.158, 0.0025, 0.9923], ["S", 0.1578, 0.003, 0.124], ["Mo", 0.6586, 0.6706, 0.0593], ["S", 0.3248, 0.3371, 0.9931], ["S", 0.3233, 0.3336, 0.1244], ["Mo", 0.8237, 0.0031, 0.0584], ["S", 0.4883, 0.67, 0.9959], ["S", 0.4906, 0.6705, 0.1253], ["Mo", 0.6581, 0.1698, 0.0589], ["S", 0.3253, 0.8363, 0.9933], ["S", 0.3254, 0.8382, 0.1251], ["Mo", 0.827, 0.5036, 0.0586], ["S", 0.4919, 0.1695, 0.9927], ["S", 0.491, 0.1692, 0.1244], ["Mo", 0.9923, 0.8363, 0.0583], ["S", 0.6589, 0.5032, 0.9935], ["S", 0.6594, 0.5027, 0.1235], ["Mo", 0.9914, 0.3366, 0.0595], ["S", 0.6566, 0.0029, 0.9932], ["S", 0.6585, 0.0047, 0.1245], ["Y", 0.6672, 0.5343, 0.427], ["O", 0.8214, 0.1428, 0.4371], ["O", 0.419, 0.4305, 0.2583], ["O", 0.5005, 0.3209, 0.352], ["O", 0.6589, 0.1869, 0.3229], ["O", 0.106, 0.1436, 0.4188], ["O", 0.1973, 0.7925, 0.6654], ["Al", 0.8549, 0.8065, 0.4952], ["Al", 0.2335, 0.8906, 0.6026], ["O", 0.0127, 0.5825, 0.5787], ["Al", 0.4603, 0.2911, 0.2799], ["Al", 0.4062, 0.9156, 0.8324], ["Al", 0.2347, 0.968, 0.2965], ["O", 0.2266, 0.2521, 0.5343], ["O", 0.426, 0.6943, 0.2898], ["O", 0.7825, 0.9746, 0.8838], ["O", 0.1053, 0.0979, 0.8578], ["O", 0.5775, 0.9176, 0.375], ["O", 0.3794, 0.1809, 0.4546], ["Al", 0.5787, 0.164, 0.6647], ["Y", 0.4396, 0.6657, 0.3861], ["O", 0.8028, 0.0672, 0.7674], ["O", 0.9532, 0.9981, 0.5188], ["Y", 0.1816, 0.0267, 0.4987], ["Y", 0.0938, 0.907, 0.8282], ["O", 0.9125, 0.6858, 0.8248], ["Y", 0.9593, 0.2666, 0.7032], ["O", 0.2808, 0.83, 0.7791], ["Y", 0.5595, 0.8614, 0.6246], ["O", 0.7002, 0.7551, 0.4561], ["Y", 0.321, 0.2703, 0.6205], ["O", 0.2761, 0.1216, 0.7697], ["Al", 0.8474, 0.322, 0.439], ["O", 0.6824, 0.778, 0.7891], ["O", 0.3224, 0.0027, 0.8631], ["O", 0.7942, 0.7548, 0.5699], ["O", 0.338, 0.8168, 0.5738], ["O", 0.923, 0.3433, 0.3646], ["Y", 0.3768, 0.5214, 0.5226], ["Y", 0.1844, 0.5848, 0.6334], ["O", 0.934, 0.189, 0.6145], ["O", 0.4268, 0.5013, 0.7683], ["O", 0.645, 0.1852, 0.5952], ["Al", 0.099, 0.471, 0.3425], ["O", 0.2162, 0.848, 0.4739], ["O", 0.2376, 0.451, 0.366], ["Y", 0.4718, 0.9093, 0.2879], ["Al", 0.7137, 0.1663, 0.7758], ["Al", 0.0134, 0.4777, 0.5261], ["O", 0.6057, 0.6273, 0.3419], ["O", 0.1046, 0.2401, 0.7587], ["Y", 0.8388, 0.7441, 0.3071], ["O", 0.519, 0.433, 0.5557], ["Al", 0.1264, 0.1001, 0.7331], ["O", 0.6793, 0.7042, 0.2368], ["O", 0.4776, 0.9836, 0.6784], ["O", 0.5203, 0.6745, 0.5803], ["Y", 0.2834, 0.324, 0.8211], ["O", 0.7116, 0.9905, 0.5581], ["O", 0.8705, 0.9499, 0.3438], ["Y", 0.5336, 0.2326, 0.5275], ["O", 0.569, 0.5587, 0.6687], ["O", 0.2357, 0.8322, 0.2545], ["O", 0.4461, 0.4939, 0.4396], ["O", 0.7524, 0.8975, 0.6726], ["O", 0.4883, 0.8349, 0.8595], ["O", 0.6928, 0.9993, 0.2566], ["O", 0.6099, 0.659, 0.8841], ["Al", 0.7982, 0.9102, 0.7447], ["O", 0.0608, 0.8498, 0.5787], ["O", 0.8625, 0.3089, 0.8069], ["O", 0.36, 0.9788, 0.3444], ["O", 0.2821, 0.4398, 0.6524], ["O", 0.0444, 0.4779, 0.2714], ["O", 0.8627, 0.6409, 0.4956], ["O", 0.0436, 0.4871, 0.7037], ["Y", 0.9446, 0.5307, 0.7788], ["O", 0.9324, 0.6409, 0.2615], ["Y", 0.7911, 0.0953, 0.3416], ["O", 0.3035, 0.1384, 0.2701], ["O", 0.0957, 0.5813, 0.8574], ["Al", 0.1003, 0.6638, 0.2751], ["Al", 0.0146, 0.9821, 0.3835], ["Y", 0.6559, 0.9303, 0.4679], ["O", 0.1311, 0.1032, 0.6596], ["Al", 0.4179, 0.1526, 0.8178], ["Al", 0.3644, 0.8517, 0.5002], ["Y", 0.6508, 0.5638, 0.8081], ["O", 0.5397, 0.0934, 0.8002], ["O", 0.7308, 0.2224, 0.705], ["Al", 0.4174, 0.555, 0.7003], ["Al", 0.5236, 0.6143, 0.2765], ["O", 0.3287, 0.0716, 0.5761], ["Y", 0.8141, 0.4163, 0.3005], ["O", 0.7394, 0.488, 0.7428], ["O", 0.4847, 0.3274, 0.8369], ["O", 0.511, 0.022, 0.4841], ["Y", 0.5156, 0.1304, 0.3971], ["Y", 0.0429, 0.7004, 0.4204], ["Al", 0.337, 0.8349, 0.7114], ["Y", 0.032, 0.2164, 0.4994], ["O", 0.0763, 0.9023, 0.3341], ["Al", 0.6319, 0.5999, 0.5952], ["Al", 0.7882, 0.1691, 0.5762], ["Al", 0.6587, 0.46, 0.6781], ["Al", 0.6398, 0.8263, 0.8566], ["O", 0.9902, 0.8691, 0.4397], ["Al", 0.9081, 0.6638, 0.5727], ["O", 0.7628, 0.5425, 0.6177], ["O", 0.3915, 0.7069, 0.6902], ["Y", 0.3168, 0.3053, 0.3939], ["O", 0.4164, 0.7344, 0.4723], ["O", 0.5181, 0.2847, 0.6658], ["O", 0.9749, 0.9423, 0.752], ["O", 0.1446, 0.6516, 0.3501], ["O", 0.1459, 0.3778, 0.874], ["Y", 0.9455, 0.1548, 0.8489], ["Y", 0.9277, 0.9687, 0.6125], ["O", 0.6226, 0.3585, 0.2438], ["O", 0.6877, 0.3274, 0.4489], ["O", 0.9997, 0.4931, 0.4539], ["O", 0.8334, 0.5818, 0.367], ["O", 0.875, 0.2979, 0.5226], ["O", 0.1597, 0.4635, 0.5413], ["H", 0.6904, 0.7039, 0.1965], ["H", 0.7169, 0.9388, 0.2361], ["H", 0.6316, 0.4009, 0.207], ["H", 0.3331, 0.3979, 0.2374], ["H", 0.5795, 0.6294, 0.922], ["H", 0.0535, 0.5924, 0.8913], ["H", 0.1222, 0.5076, 0.8654], ["H", 0.1681, 0.3901, 0.9137]]}, "structure_after_r2scan": {"lattice_angstrom": [[11.0, 0.0, 0.0], [-5.5, 9.526, 0.0], [0.0, 0.0, 23.682]], "sites_fractional": [["Mo", 0.1507, 0.6815, 0.058], ["S", 0.8173, 0.3472, 0.9912], ["S", 0.8164, 0.3466, 0.1237], ["Mo", 0.3161, 0.0136, 0.0569], ["S", 0.9843, 0.68, 0.9911], ["S", 0.9838, 0.6815, 0.1234], ["Mo", 0.1487, 0.1789, 0.0566], ["S", 0.8152, 0.8461, 0.9909], ["S", 0.8184, 0.8495, 0.1224], ["Mo", 0.3155, 0.5126, 0.0587], ["S", 0.9814, 0.1799, 0.9908], ["S", 0.9823, 0.1789, 0.1229], ["Mo", 0.483, 0.8486, 0.0574], ["S", 0.1502, 0.5147, 0.9931], ["S", 0.1492, 0.5138, 0.1245], ["Mo", 0.4826, 0.3456, 0.0574], ["S", 0.1496, 0.0128, 0.9904], ["S", 0.1492, 0.0131, 0.1228], ["Mo", 0.65, 0.6805, 0.0578], ["S", 0.3168, 0.3473, 0.9914], ["S", 0.3144, 0.3437, 0.1233], ["Mo", 0.8151, 0.0134, 0.0565], ["S", 0.4804, 0.6798, 0.9934], ["S", 0.4828, 0.6813, 0.124], ["Mo", 0.6495, 0.1804, 0.0571], ["S", 0.3164, 0.8471, 0.9911], ["S", 0.3175, 0.849, 0.1234], ["Mo", 0.8179, 0.5137, 0.0574], ["S", 0.4829, 0.1802, 0.9907], ["S", 0.4824, 0.1789, 0.1232], ["Mo", 0.9833, 0.8469, 0.0568], ["S", 0.6506, 0.5129, 0.992], ["S", 0.6502, 0.5125, 0.1227], ["Mo", 0.9829, 0.3468, 0.058], ["S", 0.6486, 0.0137, 0.9905], ["S", 0.6497, 0.0147, 0.1229], ["Y", 0.6721, 0.531, 0.4295], ["O", 0.8241, 0.1397, 0.4369], ["O", 0.4201, 0.425, 0.2586], ["O", 0.4974, 0.3099, 0.3517], ["O", 0.6599, 0.181, 0.3216], ["O", 0.1092, 0.1393, 0.4194], ["O", 0.2009, 0.7897, 0.6657], ["Al", 0.8583, 0.8036, 0.4953], ["Al", 0.2363, 0.8867, 0.6026], ["O", 0.0163, 0.5797, 0.5788], ["Al", 0.4625, 0.2851, 0.2792], ["Al", 0.4091, 0.9155, 0.833], ["Al", 0.2374, 0.964, 0.2947], ["O", 0.2299, 0.2482, 0.534], ["O", 0.4282, 0.6895, 0.2916], ["O", 0.7853, 0.9732, 0.8849], ["O", 0.108, 0.0982, 0.8594], ["O", 0.5798, 0.916, 0.3758], ["O", 0.3833, 0.1768, 0.4556], ["Al", 0.5811, 0.1608, 0.6654], ["Y", 0.4457, 0.6614, 0.3878], ["O", 0.803, 0.0661, 0.7682], ["O", 0.956, 0.9944, 0.5183], ["Y", 0.1839, 0.0227, 0.4991], ["Y", 0.0951, 0.9066, 0.8291], ["O", 0.9173, 0.6861, 0.825], ["Y", 0.9611, 0.2635, 0.7034], ["O", 0.2854, 0.8284, 0.7795], ["Y", 0.5616, 0.8602, 0.624], ["O", 0.7032, 0.7514, 0.4562], ["Y", 0.3233, 0.2661, 0.6205], ["O", 0.2786, 0.1219, 0.7703], ["Al", 0.8503, 0.3185, 0.4397], ["O", 0.6846, 0.778, 0.7898], ["O", 0.324, 0.0016, 0.8636], ["O", 0.7976, 0.7517, 0.5702], ["O", 0.3421, 0.8141, 0.5742], ["O", 0.9253, 0.3399, 0.3649], ["Y", 0.3805, 0.5177, 0.524], ["Y", 0.1875, 0.5813, 0.6334], ["O", 0.9371, 0.1881, 0.6148], ["O", 0.4287, 0.4993, 0.7681], ["O", 0.6459, 0.1774, 0.5959], ["Al", 0.1028, 0.4675, 0.3434], ["O", 0.2201, 0.8444, 0.4744], ["O", 0.2411, 0.448, 0.3684], ["Y", 0.4743, 0.9051, 0.2898], ["Al", 0.7165, 0.1677, 0.7764], ["Al", 0.0163, 0.4738, 0.5264], ["O", 0.6076, 0.6193, 0.3425], ["O", 0.1055, 0.2374, 0.7596], ["Y", 0.8406, 0.7389, 0.3085], ["O", 0.5236, 0.431, 0.5564], ["Al", 0.1286, 0.0987, 0.7333], ["O", 0.6797, 0.699, 0.2377], ["O", 0.4813, 0.981, 0.6797], ["O", 0.5242, 0.6723, 0.5815], ["Y", 0.2844, 0.3234, 0.8211], ["O", 0.7185, 0.9883, 0.5584], ["O", 0.8695, 0.9434, 0.3455], ["Y", 0.5362, 0.227, 0.5276], ["O", 0.5744, 0.5575, 0.6697], ["O", 0.2384, 0.8257, 0.2545], ["O", 0.4515, 0.4907, 0.4413], ["O", 0.7548, 0.8974, 0.6729], ["O", 0.4913, 0.8363, 0.8619], ["O", 0.6933, 0.9898, 0.2567], ["O", 0.6101, 0.6583, 0.8847], ["Al", 0.7996, 0.9099, 0.745], ["O", 0.0644, 0.8468, 0.5784], ["O", 0.8658, 0.3094, 0.8075], ["O", 0.3608, 0.9764, 0.3441], ["O", 0.2871, 0.4381, 0.6515], ["O", 0.0492, 0.4739, 0.2719], ["O", 0.8658, 0.6376, 0.4959], ["O", 0.0468, 0.4837, 0.7039], ["Y", 0.9467, 0.5299, 0.778], ["O", 0.9344, 0.6358, 0.2624], ["Y", 0.7941, 0.0919, 0.3414], ["O", 0.3114, 0.131, 0.2644], ["O", 0.0971, 0.5818, 0.8571], ["Al", 0.1029, 0.6586, 0.2757], ["Al", 0.0174, 0.9787, 0.3833], ["Y", 0.6609, 0.9281, 0.4683], ["O", 0.1315, 0.1015, 0.6598], ["Al", 0.4197, 0.1523, 0.8189], ["Al", 0.3686, 0.8485, 0.5005], ["Y", 0.6495, 0.5613, 0.8078], ["O", 0.5427, 0.0941, 0.8015], ["O", 0.7339, 0.2233, 0.7055], ["Al", 0.4213, 0.5533, 0.6997], ["Al", 0.5242, 0.6082, 0.2779], ["O", 0.3316, 0.0681, 0.5769], ["Y", 0.8172, 0.4133, 0.3021], ["O", 0.7401, 0.4851, 0.7439], ["O", 0.4849, 0.3269, 0.8385], ["O", 0.5155, 0.019, 0.4848], ["Y", 0.5178, 0.1254, 0.3972], ["Y", 0.046, 0.6964, 0.4214], ["Al", 0.3404, 0.8316, 0.7119], ["Y", 0.0354, 0.2133, 0.4993], ["O", 0.0793, 0.9027, 0.3323], ["Al", 0.636, 0.5978, 0.5958], ["Al", 0.7914, 0.1662, 0.5764], ["Al", 0.6618, 0.4567, 0.6786], ["Al", 0.6418, 0.8261, 0.857], ["O", 0.9929, 0.8647, 0.4392], ["Al", 0.9116, 0.6612, 0.5732], ["O", 0.7669, 0.5398, 0.6186], ["O", 0.3948, 0.7041, 0.6904], ["Y", 0.3214, 0.302, 0.3964], ["O", 0.4221, 0.7321, 0.4731], ["O", 0.5206, 0.2816, 0.666], ["O", 0.9763, 0.9429, 0.7534], ["O", 0.1453, 0.6474, 0.3506], ["O", 0.1454, 0.3769, 0.8741], ["Y", 0.9479, 0.1535, 0.8486], ["Y", 0.9284, 0.967, 0.6123], ["O", 0.6285, 0.3633, 0.2446], ["O", 0.6903, 0.3238, 0.4485], ["O", 0.0033, 0.4893, 0.4541], ["O", 0.8362, 0.5779, 0.3682], ["O", 0.8766, 0.2945, 0.5226], ["O", 0.1621, 0.459, 0.5418], ["H", 0.6918, 0.7027, 0.1974], ["H", 0.7135, 0.9221, 0.2399], ["H", 0.6405, 0.4201, 0.2116], ["H", 0.3303, 0.3918, 0.2407], ["H", 0.5533, 0.6192, 0.9177], ["H", 0.0455, 0.5882, 0.8888], ["H", 0.1205, 0.5063, 0.8658], ["H", 0.1707, 0.3911, 0.9134]]}, "definitions": "The barrier for holes is the channel's valence edge less the insulator's, and that for electrons is the insulator's conduction edge less the channel's. By our own rule, the glass's valence edge passes over one filled level for every 20 anions, which in oxides usually puts it 0.2 to 0.7 eV under the highest, and with nitrogen can put it further. Its conduction edge passes over up to as many empty levels that are spread over fewer than ten atoms.", "run_times": ["r²SCAN and HSE06 on the channel in our DFT code, 2 runs (3 to 12 atoms): 8 to 30 s each on 16 vCPUs (AMD EPYC, Intel Xeon).", "melt, quench and vibrations of the glass with PET-MAD, 6 runs (110 atoms): 1,494 to 2,301 s each on 4 vCPUs (AMD EPYC).", "r²SCAN relaxation of the glass in our DFT code, 6 runs (110 atoms): 90 to 662 s each on 16 vCPUs (AMD EPYC, Intel Xeon).", "levels of the glass in our DFT code, once with HSE06 and twice with dielectric-dependent PBE0, 6 runs (110 atoms): 173 to 328 s each on 16 vCPUs (AMD EPYC, Intel Xeon).", "melt and quench of the film with PET-MAD, 16 runs (132 atoms): 1,125 to 2,177 s each on 4 vCPUs (AMD EPYC, Intel Xeon).", "relaxation of the sheet on the film with PET-MAD and D3, 16 runs (168 atoms): 234 to 1,370 s each on 4 vCPUs (AMD EPYC, Intel Xeon).", "r²SCAN+rVV10 relaxation of the stack in our DFT code, 16 runs (168 atoms): 54 to 119 s each on 16 vCPUs (AMD EPYC)."]}